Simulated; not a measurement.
{"formula": "HgIn2Bi", "space_group": "Fm-3m", "property": "relaxed structure and formation energy", "method": {"name": "r²SCAN+rVV10", "program": "dft"}, "notes": ["A learned potential took the relaxation's first steps, and DFT finished it. No distortion of lower symmetry was looked for, except any that an order of spins or orbitals brings, so the crystal may be unstable against one.", "The values with spin–orbit coupling rest on a further run, with no atom moved. All the others leave it out.", "The hull is built from a list of measured and predicted phases of these elements, in the same method. Most of those were relaxed by a learned potential and then loosely by DFT, which in a few left the potential's cell as it was.", "Without spin–orbit coupling, which lowers free atoms of Tl, Pb, Bi and Po, the cohesive energy is too high.", "The states at the Fermi level are averaged over about 0.1 eV.", "Our list of phases has no other structure of this formula, so none was compared."], "structure": {"cell": {"a": 7.62}, "sites": [["Hg", "4a", 0, 0, 0], ["In", "8c", 0.25, 0.25, 0.25], ["Bi", "4b", 0.5, 0.5, 0.5]], "relaxed_in": "r²SCAN+rVV10", "before_relaxation": {"source": "a calculated one from the Alexandria database", "space_group": "Fm-3m", "cell": {"a": 7.745}, "sites": [["Hg", "4a", 0, 0, 0], ["In", "8c", 0.25, 0.25, 0.25], ["Bi", "4b", 0.5, 0.5, 0.5]]}}, "values": {"formation_energy_eV_per_atom": 0.0, "energy_above_hull_meV_per_atom": 33, "cohesive_energy_eV_per_atom": 2.15, "band_gap_eV": 0.0, "states_at_fermi_level_per_eV_per_atom": 0.3, "unenhanced_sommerfeld_coefficient_mJ_per_K2_per_mol_of_atoms": 0.71, "density_g_per_cm3": 9.6, "volume_Å3_per_atom": 27.66, "magnetic_order": "none", "formation_energy_with_spin_orbit_eV_per_atom": 0.005, "band_gap_with_spin_orbit_eV": 0.0, "states_at_fermi_level_with_spin_orbit_per_eV_per_atom": 0.34, "dimensions_of_bonding": 3, "is_polar": false, "nearest_neighbours_Å": {"Hg–In": 3.3, "In–Bi": 3.3}, "neighbours": {"Hg": "8 In at 3.30 Å [cube]", "In": "4 Bi at 3.30 Å and 4 Hg at 3.30 Å", "Bi": "8 In at 3.30 Å [cube]"}, "shortest_distances_of_other_pairs_Å": {"Hg–Bi": 3.81, "In–In": 3.81}, "lowest_mixture_of_other_formulas": [{"formula": "InBi", "space_group": "F-43m", "share_of_atoms": 0.5, "formation_energy_eV_per_atom": -0.04, "structure_is_from": "the Materials Project"}, {"formula": "HgIn", "space_group": "R-3m", "share_of_atoms": 0.5, "formation_energy_eV_per_atom": -0.027, "structure_is_from": "the Materials Project"}], "energy_above_that_mixture_meV_per_atom": 33}, "notes_on_the_results": {"notes": ["The formation energy is relative to solid Hg, fcc In and rhombohedral Bi.", "The InBi in the mixture lies 13 meV per atom below a measured form, which is in space group P4/nmm (COD 9008957).", "The relaxed crystal is itself among the listed phases, one from Alexandria.", "No lower state came from starting with parallel or opposed spins."], "on_the_method": {"known_error": "On compounds with a large volume per atom in our tests, it missed measured formation enthalpies by 0.06 eV per atom and volumes by 1.7% on average. Its competing phases and elements may have used any of our builds. Put on one zero, their energies agreed within 0.13 meV per atom in nine of ten, but about one magnetic run in fifty ended in another state."}}, "run_times": {"relaxation_and_ground_state": ["The learned potential PET-MAD, first guess at the structure, which DFT may not use (4 atoms): 9 s on 4 vCPUs (AMD EPYC).", "r²SCAN+rVV10 single point, 7 runs: from 3 s (4 atoms, 5×5×5 k-mesh, spin-polarised) to 8 s (4 atoms, 7×7×7 k-mesh, spin-polarised, light settings) on 4 vCPUs, summing to 32 s.", "r²SCAN+rVV10 single point (8 atoms, 256 k-points, spin-polarised, light settings): 3 s on 16 vCPUs (AMD EPYC).", "r²SCAN+rVV10 relaxation (4 atoms, 7×7×7 k-mesh, 5 steps): 5 s on 4 vCPUs (AMD EPYC).", "r²SCAN+rVV10 relaxation (4 atoms, 2,000 k-points, 4 steps): 6 s on 16 vCPUs (Intel Xeon).", "r²SCAN+rVV10 single point with band energies (4 atoms, 432 k-points, bands at 72 k-points): 13 s on 4 vCPUs (Intel Xeon).", "r²SCAN+rVV10 single point with density of states (4 atoms, 11×11×11 k-mesh): 6 s on 4 vCPUs (AMD EPYC).", "r²SCAN+rVV10+SOC single point with density of states (4 atoms, 11×11×11 k-mesh): 19 s on 16 vCPUs (Intel Xeon).", "Together these used 12 vCPU-minutes."]}}